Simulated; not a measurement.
{"material": "amorphous Si₇₁Li₂₉ oxide", "nominal_atomic_percent": {"Li": 11.31, "O": 61.01, "Si": 27.68}, "how_its_cells_were_made": "The learned potential PET-MAD-S 1.6 cooled 6 melts of about 100 atoms (starting temperature 4100 to 4400 K) at 110 to 120 K/ps, with its pressure corrected to DFT's, to 45% of their starting temperature, and then to 300 K in a few ps. VASP, in r²SCAN+rVV10 without spin, then relaxed each glass's atoms and volume at 0 K. Springs kept the hot anions from pairing. So fast a quench leaves more disorder than a real glass has, and the composition may really crystallise or unmix.", "cell": "Number 2 of 6. One cell's values scatter about the glass's.", "atoms_in_the_cell": {"Li": 10, "O": 59, "Si": 27}, "structure": {"method": "A learned potential's quench, last relaxed in r²SCAN+rVV10 by our DFT code.", "cubic_cell_side_angstrom": 10.513, "positions_angstrom": {"Li": [[4.65, 2.66, 3.81], [0.34, 7.21, 0.75], [2.51, 8.04, 1.41], [7.04, 10.37, 8.56], [5.76, 6.07, 2.3], [5.91, 1.58, 6.31], [8.39, 6.26, 3.02], [3.32, 5.46, 2.19], [8.14, 2.88, 1.06], [2.28, 9.03, 4.88]], "O": [[0.53, 0.33, 7.92], [2.63, 9.29, 8.72], [1.04, 3.43, 3.39], [8.79, 7.86, 6.92], [5.29, 6.36, 4.98], [1.08, 4.99, 9.03], [10.32, 1.18, 4.15], [4.38, 4.47, 3.44], [5.58, 0.84, 7.94], [5.92, 9.49, 2.83], [9.81, 3.39, 5.29], [2.94, 1.34, 8.28], [9.24, 6.11, 8.52], [10.11, 0.72, 10.31], [4.38, 1.55, 5.25], [2.5, 10.31, 6.29], [8.69, 10.11, 5.43], [6.53, 1.29, 1.58], [8.84, 9.44, 8.72], [4.55, 1.13, 10.32], [1.24, 7.37, 5.09], [7.8, 1.97, 4.45], [8.36, 10.48, 2.82], [1.42, 2.74, 10.28], [7.15, 3.09, 7.19], [7.31, 6.84, 1.57], [1.57, 0.8, 1.47], [7.46, 4.6, 5.1], [3.12, 4.65, 0.22], [9.26, 7.77, 4.27], [2.38, 0.47, 3.93], [6.86, 8.35, 5.26], [8.73, 4.01, 2.92], [4.31, 8.67, 4.68], [4.51, 3.24, 8.79], [2.51, 6.96, 7.5], [2.04, 7.28, 10.31], [10.34, 5.69, 3.33], [5.03, 5.74, 9.41], [8.55, 1.28, 8.23], [0.42, 8.07, 8.35], [5.07, 4.09, 6.02], [10.06, 2.69, 1.52], [6.74, 5.68, 7.44], [2.83, 5.37, 5.44], [9.18, 7.68, 10.33], [9.61, 3.59, 8.02], [5.21, 7.71, 7.28], [0.68, 4.93, 1.15], [6.8, 7.58, 9.4], [7.66, 3.2, 9.87], [5.3, 3.55, 0.75], [0.47, 5.41, 6.62], [4.28, 7.22, 2.37], [3.45, 9.58, 2.17], [7.3, 9.39, 0.63], [4.01, 1.7, 2.24], [1.77, 2.28, 5.66], [0.92, 7.95, 2.53]], "Si": [[5.13, 1.95, 1.05], [8.8, 0.66, 4.22], [4.32, 5.05, 4.92], [2.83, 0.55, 2.4], [10.42, 4.19, 2.44], [5.4, 7.82, 5.65], [1.94, 7.8, 8.83], [7.02, 10.26, 1.95], [4.47, 1.59, 8.75], [8.21, 2.86, 8.45], [4.55, 4.31, 9.99], [10.3, 5.03, 8.04], [1.55, 4.35, 10.4], [0.54, 2.56, 4.67], [7.64, 7.79, 0.32], [5.91, 6.69, 8.4], [9.7, 0.28, 8.8], [0.25, 7.21, 3.75], [6.58, 4.41, 6.48], [0.51, 1.73, 0.65], [4.54, 8.65, 3.0], [8.44, 3.5, 4.45], [9.35, 7.8, 8.55], [2.12, 0.03, 7.86], [8.45, 8.49, 5.52], [2.89, 1.11, 5.36], [1.76, 6.28, 6.23]]}}, "density": {"method": "The volume that VASP's r²SCAN+rVV10 gave after the learned potential's quench.", "known_error": "It was 4% from the measured density (root mean square) in 45 oxide glasses and dense films.", "g_per_cm3": 2.53}, "thermal_conductivity": {"method": "Calculated by the harmonic theory of Allen and Feldman, in r²SCAN+rVV10 without spin, by our plane-wave PAW DFT code. That relaxed the cell's atoms again at its volume, to 0.003 eV/Å, and found its force constants by perturbation theory, at 500 eV and Γ. They were interpolated to 4×4×4 wavevectors, with the long-ranged forces of the Born charges. A mode's diffusivity sums its couplings to the others by the heat flux, and we gave that sum's delta function a Gaussian's standard deviation of 1.5 meV, which is four spacings of the lower half of the modes. The modes have Bose–Einstein statistics, and the structure is frozen at every temperature. Anharmonicity, the long free paths of sound waves, any electrons' heat and a film's interfaces are left out.", "known_error": "It usually reads low, and it failed its check on films. For about 55 bulk oxide glasses at room temperature, it gave a median 0.8 of the measured value, and 0.65 to 1.1 for eight in ten. About a quarter of those were measured as diffusivities, which we multiplied by our own heat capacities. For 19 oxide and nitride films the median was 0.8 too, but that range was 0.5 to 1.6, and it predicted the changes between one laboratory's films no better than assuming none. In–Zn and In–Ga–Zn oxides read 0.45 to 0.75, and no oxide of Hf or Zr could be checked. Other temperatures are nearly unchecked, and the cold values can be much lower still, as Si₃N₄'s was at 100 K.", "at_300_k_w_per_m_k": 1.06, "along_x_y_and_z_at_300_k_w_per_m_k": [1.03, 1.02, 1.12], "by_temperature_w_per_m_k": {"100 K": 0.492, "150 K": 0.707, "200 K": 0.861, "250 K": 0.973, "300 K": 1.06, "400 K": 1.17, "500 K": 1.24, "600 K": 1.29}}, "dielectric_response": {"method": "Perturbation theory in r²SCAN+rVV10 by our DFT code, on a shifted 2×2×2 mesh, with the ions' part from the harmonic modes at Γ. One soft mode can dominate that part in a cell.", "known_error": "These weren't themselves checked against measurements. In 356 oxide cells both constants were a median 2% above those of a method in VASP, whose static constant erred by about 25% against measured oxides. That one was 1.6 to 1.8 times too high for five of nine films with much La or Zr, and only 0.4 to 0.6 of the four highest measured constants, those of Nb₂O₅, SrTa₂O₆, LaLuO₃ and a bismuth borate.", "electronic_dielectric_constant": 2.42, "static_dielectric_constant": 5.76, "mean_born_charges_e": {"Li": 1.08, "O": -1.66, "Si": 3.22}}, "run_times": ["r²SCAN+rVV10 relaxation, perturbation theory with a field and Allen–Feldman sums in our DFT code (96 atoms): 354 s on 16 vCPUs (AMD EPYC)."]}